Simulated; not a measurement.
{"formula": "Sc6MnIr5", "space_group": "Cmmm", "property": "electric field gradients and quadrupole couplings", "method": {"name": "r²SCAN", "program": "dft", "known_error": "In our tests on 74 crystals, none a known magnet or with a U, 83 quadrupole couplings lay typically 10% from the measured ones, but small ones can be far off, and in four salts with nearly degenerate d orbitals Fe's Mössbauer splittings were mostly 1.6 to 3 times too large."}, "notes": ["Spin–orbit coupling is left out, which can move the gradients at and beside Ir. In our tests it moved some heavy elements' by next to nothing, and Bi's in Bi₂Se₃ by over half.", "The gradients are those of the magnetic state, whose order, uneven filling of the orbitals or slight distortion can give a site a gradient or an asymmetry that the structure's symmetry forbids. An NQR line leaves out the hyperfine field of that order, which would split it.", "The remaining notes are on the crystal's structure and ground state.", "r²SCAN can give a metal moments that are too large, or that the real one lacks, and can choose the wrong order."], "caution": "Some of these results are doubtful; see the notes after them.", "structure": {"cell": {"a": 4.557, "b": 13.693, "c": 6.523}, "sites": [["Sc", "4k", 0, 0, 0.2576], ["Sc", "8n", 0, 0.3299, 0.2517], ["Mn", "2b", 0.5, 0, 0], ["Ir", "2c", 0.5, 0, 0.5], ["Ir", "4i", 0, 0.1616, 0], ["Ir", "4j", 0, 0.1672, 0.5]], "relaxed_in": "r²SCAN", "starting_structure": "a calculated one from the Alexandria database"}, "values": {"sites": null}, "ground_state": {"method": "r²SCAN", "program": "dft", "energy_above_hull_meV_per_atom": 15, "magnetic_order": "ferromagnetic"}, "notes_on_the_results": {"notes": ["The gradients are for atoms at rest. Vzz is the tensor's principal value of largest size, in 10²¹ V/m², and η its asymmetry. C_Q is the size of eQVzz/h, for ¹⁹¹Ir, which has spin 3/2 and Q = +816 mb (Stone, IAEA, INDC(NDS)-0833, 2021). A site's number counts its element's sites in the structure's order. None is given as a value, since a gradient at Ir didn't settle.", "At Ir1, Vzz = −12.4 along c and η = 0.26, so ¹⁹¹Ir has C_Q = 245 MHz and its NQR line at 124 MHz.", "At Ir2, Vzz = +10.5 along c and η = 0.22, so ¹⁹¹Ir has C_Q = 208 MHz and its NQR line at 105 MHz.", "The gradient at Ir3 didn't settle, since its Vzz of about −1.31 changes by 0.47 on a coarser mesh of k-points.", "By Löwdin's projections, Ir1's d orbitals hold 8.11 electrons, and dxy + dx²−y² − (dxz + dyz)/2 − dz² is −0.03, with z along the axis of Vzz; Ir2's d orbitals hold 8.13 electrons, and dxy + dx²−y² − (dxz + dyz)/2 − dz² is +0.02, with z along the axis of Vzz. These counts move charge from anions to cations, so they compare only between sites with like neighbours, and to about 0.03 electron. A positive imbalance makes Vzz more positive, but uneven p orbitals, which aren't counted, often outweigh it.", "Vzz at other sites: Sc1 +1.57 (with η = 0.82, so of unsure sign), Sc2 +1.31, Mn −0.43.", "At another element's site that isn't called unsure, a coarser mesh of k-points may change the gradient by up to a quarter, or by 0.04 × 10²¹ V/m² where it is small."]}, "run_times": {"this_property": ["r²SCAN single point with electric field gradients, 2 runs (12 atoms, spin-polarised, 800 eV cutoff): 1.7 min (432 k-points) and 3.0 min (900 k-points) on 16 vCPUs (AMD EPYC).", "r²SCAN single point (12 atoms, 432 k-points, spin-polarised): 54 s on 16 vCPUs (AMD EPYC).", "Together these used 89 vCPU-minutes."]}}